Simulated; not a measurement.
{"formula": "Ag8Cr3O12I2", "space_group": "P6_3/m", "property": "Bader charges", "method": {"name": "r²SCAN, with Bader's analysis of the density", "program": "our DFT code", "known_error": "In our tests on over 100 crystals, our DFT code's and VASP's mean charges of an element differed by 0.01 e in the median, and by about 0.3 e at most, in perchlorates, where our DFT code's match a calculation with all the electrons."}, "notes": ["Sites are numbered by element in the order of the structure's list, and are given only where an element's atoms differ by 0.05 e or more.", "A Bader charge is not an oxidation state: in a salt it's usually smaller, and in an alloy it also counts how the atoms share the space.", "Our own script averages the atoms' charges, and gives any maximum of the density on a bond between two like atoms of a non-metal or metalloid to those atoms.", "The values leave out spin–orbit coupling.", "The remaining notes are on the crystal's structure and ground state.", "The gap in r²SCAN is typically 20 to 30% too narrow, by our tests."], "structure": {"cell": {"a": 9.418, "c": 10.203}, "sites": [["Ag", "2b", 0, 0, 0], ["Ag", "2c", "1/3", "2/3", 0.25], ["Ag", "12i", -0.0035, 0.3691, 0.5741], ["Cr", "6h", 0.0022, 0.2815, 0.25], ["I", "4f", "1/3", "2/3", 0.5247], ["O", "6h", 0.0402, 0.4742, 0.25], ["O", "6h", 0.3484, 0.1949, 0.25], ["O", "12i", 0.083, 0.253, 0.1146]], "relaxed_in": "r²SCAN", "starting_structure": "a calculated one from the Materials Project"}, "values": {"mean_charges_e": {"Ag": 0.67, "Cr": 2.15, "I": -0.24, "O": -0.94}, "charges_of_unlike_sites_e": {"Ag1": 0.84, "Ag2": 0.54, "Ag3": 0.66, "O1": -0.96, "O2": -0.9, "O3": -0.95}, "mean_basin_volumes_Å3": {"Ag": 17.8, "Cr": 7.2, "I": 32.7, "O": 13.5}}, "ground_state": {"method": "r²SCAN", "program": "our DFT code", "energy_above_hull_meV_per_atom": 0, "magnetic_order": "none"}, "run_times": {"this_property": ["Our DFT code, r²SCAN single point with Bader charges (50 atoms, 4×4×4 k-mesh): 49 s on 16 vCPUs (Intel Xeon)."]}}